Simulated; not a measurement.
{"film": "TiSi2", "face": "C49-TiSi₂(021)", "precursor": "Ti(C6H6)2", "co_reactants": ["SiH4", "H2"], "abbreviations": {"C6H6": "benzene, C6H6"}, "about": "A calculated cycle of thermal atomic layer deposition (ALD), in growth on one face of the film itself, so it says nothing of nucleation on another material. Its values are calculated, and use a measurement only where they say so. The precursor and the process may never have been tried, and volatility wasn't calculated. * marks an adsorbed species, (g) a gas and (s) a solid. Formulas show which atoms are joined, and no multiple bonds.", "caveat": "In rev-vdW-DF2's tests of this slab with Cl, CO and an adatom, a finer k-mesh than the energies' moved an energy of adsorption by up to 0.010 eV (0.7%), a wider cell (where the site was the same) by 0.01 eV (0.8%), and more held layers by 0.04 eV (3.3%), where the percentages are of those energies' mean size. By rev-vdW-DF2's static energies this ending would take up more Si even at the film's Si-poor limit, so a lone fragment here binds to a face that would probably be partly covered. The solid TiSi2 of a cycle's reactions is the usual form, against which this one's static energy is -0.015 eV an atom in rev-vdW-DF2. The film is taken to be this form of the crystal, though it may grow in another, or be amorphous.", "series": ["Thermal ALD on C49-TiSi₂(021) with SiH4 and then H2, in which the metal's precursor changes", "Thermal ALD on C49-TiSi₂(021) from Ti(C6H6)2, in which the co-reactant changes", "Thermal ALD from Ti(C6H6)2 and SiH4 and then H2, in which the film or its face changes"], "conditions": "Ti(C6H6)2 at 10 Pa for 2 s, then SiH4 at 100 Pa for 10 s, then H2 at 100 Pa for 10 s, each followed by 5 s in vacuum.", "method": {"slab": "The slab was cut from the crystal at rev-vdW-DF2's lattice (a = 3.537, b = 13.585, c = 3.572 Å), and is 8.6 Å thick, with its lowest 56% of atoms held and Si outermost. In rev-vdW-DF2 it had the lowest surface energy, by only 0.1%, of 34 endings of 9 low-index faces that aren't polar, each in its smallest cell, at chemical potentials midway between those of the film's equilibria with its two neighbouring solids.", "dft": "Plane-wave PAW DFT in our DFT code. Each adsorbed fragment and each step was calculated alone on a slab about 11 to 14 Å wide. Learned potentials proposed poses and paths, and rev-vdW-DF2 gave the structures and the adsorbates' harmonic vibrations. r²SCAN+rVV10, optB88-vdW and RPBE are single points on those. optB88-vdW is close kin to rev-vdW-DF2, so their agreement shows little. RPBE has no dispersion, and can leave a molecule unbound on those structures, which acts as a false barrier to its landing, so its kinetics means little for bulky precursors.", "network": "The steps were listed by rule: the loss of each ligand, the scissions of small fragments, chosen transfers of H and of ligands, and the ways to volatile products. A step outside that list may be faster. A metal complex or silane that any of our cycles doses is taken only in the pose in which it lands, even where a step makes it on the face. Some have a form that is lower by 0.2 to about 2 eV, so such a step can be far too slow. A larger ligand breaks down only by the one or two routes that a rough search with the learned potential PET-MAD found easiest, and takes H in one order. That choice matters: for one Ru precursor, adding other cycles' carbon fragments cut the growth 7 to 600 times, and the precursor's own deposition thousands of times.", "rates": "Harmonic transition-state theory, on the adsorbates' own modes less a saddle's lowest, with those under 50 cm⁻¹ raised to that, and ideal gases with their full entropy. There's no tunnelling, and equivalent paths count once. Diffusion and a molecule's landing in its adsorbed state are assumed to have no barrier. An atom joins or leaves a solid, with no barrier, as a bare adatom. On a flat face a lone one usually lies well above the solid, so the last ligand may leave more easily at a real step or island. A metal atom can also do so with one of the face's O, as at a kink, and in a further run with one halogen. Either can give etching, which may or may not be real. Where DFT's layers of a compound film's own elements, or of Al or Zn, gather into islands, atoms also pass straight between those and the solids, which can speed etching as well as growth, though a step's values are a lone adatom's. Other atoms first have to leave theirs.", "simulation": "Our own mean-field rate equations, with 15 sites a nm² and nothing fitted to measurements, ran from the clean face for up to 100 cycles. Residues can go on building up for thousands, so even a growth that isn't marked as still changing may later fall, or stop. By-products never return, one with a metal, Si or B but no C or H leaves no faster than its vapour pressure in that functional allows (where it isn't also a reactant, and the calculated solids and 100 Pa of O2 can make it up; RPBE's is often many powers of ten above the others', and can give false etching), and the face keeps its structure. In a cycle, residues stay on top and block the face, and a solid that their chemical potentials favour is only noted. The precursor was also run by itself, on the steps that all its cycles on this face share, and once more with its metal's carbides, nitrides, oxides and phosphides free to grow and one atomic layer of the film within reach. Any carbon of its own can also become graphite, with no barrier, in a third such run, and in no other. In those three its own O, and its N except on a nitride, are crowded as its other fragments are. No other solid has a surface of its own, so the model can miss the growth of an oxide that ends a real window. The cycles ended sooner only where they repeated exactly, or were very slow to integrate. Any others are marked as still changing if their deposit varied by over 5% plus 0.005 atoms a nm² in the last 30, unless they swing. A swing's mean can depend on the time steps. The metal and each calculated compound of the film's two elements can grow, with no barrier to nucleation or to mixing, though a bare metal atom reaches a compound only through its pure solid, and one atomic layer of the earlier film can react in each cycle, or in the whole of a reactant's run by itself. Many windows rest on that depth. Si or B that nothing takes up stays adsorbed, so its dose limits itself by assumption. Bare foreign adatoms that are under 1e-20 a site name no solid, unless the face also holds islands of them, or bare carbon chains.", "crowding": "A fragment's binding weakens as in DFT's layers of it, or of one with the same two or more atoms other than H, and steeply beyond the densest, which a small cell can make too sharp for a large ligand. Any other, and NH3, is raised by the layer's spreading pressure times its van der Waals footprint, and if it's volatile by at most its binding. Any attraction in DFT's layers is left out, unless single atoms gather into islands. A gas with a calculated vapour pressure counts as volatile above 1e-4 Pa, a sharp switch that can itself start or stop the growth. Only this cycle's own layers lend their curves, so another cycle on this face may crowd the same fragment differently. A molecule that may lie on top of the layer takes almost no room, so one that evaporates slowly can pile up past a layer. A metal complex's saddle is raised as its reactants are, and any other by the mean of its two sides. There are no hydrogen bonds between unlike species, so NH3 and H2O are hindered too much. In 5678 of our rev-vdW-DF2 calculations of a fragment or a saddle in a layer of another, made after this rule was chosen, the mean rise was 0.52 eV, and 0.80 eV by this rule, whose mean error was 0.50 eV (77% of the rises' mean size). 40% of those layers were of O, CO, Cl or F, and 75% on pure metals. A full layer can jam, since a step's products need their whole size in it, which can give a false lack of growth. Growth can be very sensitive to those sizes: making one residue 7% smaller cut one cycle's a hundredfold, and giving fragments that differ only in H their own sizes, in place of one, moved some onsets by over 200 K, in several functionals alike. The model also assumes that H crowds only H, that bare metal atoms crowd only each other, that a co-reactant's own O, N, halogen, Si, B, Al or Zn species crowd only each other (but for O beside a halide or oxide precursor), and that all the rest crowd each other. In DFT's layers those groups do crowd each other. The assumption stands in for a real layer's defects and for reactions on top of it, so the groups' amounts can add up to more than a real face holds. One further run has a single group. Where a layer was calculated in two cells, and its lone fragment binds more strongly in the wider one than in the narrower, that gain is left out, as is any smaller repulsion."}, "checks_against_measurements": ["This model missed our pass mark against published processes (70% of each outcome right, and temperatures within 50 K, better than guessing their median and 75% in order). So did an earlier version, whose cases guided its changes. It ran at its own doses, on flat faces, and is fitted to no case, but wasn't built blind to any. Growth counted, self-limited or not, at any temperature that the paper tried, unless one foreign solid stayed favoured. The figures are rev-vdW-DF2's. Its new cases are too few for a pass. Of 6 processes that grew the metal, it grew it in 3, but all of those are just old cases with one more dose. In 6 that grew an oxide or a nitride, it grew no metal, but nothing else either. For 7 precursors, its temperatures of decomposition were a mean 219 K from the published ones (42% of the absolute temperature; +162 K with its sign), or 120 K (23%; +40 K) if their carbon can become graphite, against 85 K for guessing their median. Many of the published ones are only upper bounds, and one is disputed. On the old cases, which are no test of the changes, it grew the metal in 19 of the 24 that did (RPBE in 4, and rev-vdW-DF2 in 2 if every adsorbate crowds every other), and wrongly in 3 of the 11 that didn't. It was off by 78 K (16%; +58 K) in 18 lowest reported temperatures of growth, against 47 K for guessing, and by 267 K (50%; +255 K) in 8 of decomposition, or 126 K (24%; +37 K) with graphite, against 86 K. Temperatures outside 50 to 650 °C count as those ends, and without graphite 9 of the 15 precursors didn't decompose below 650 °C. Most of the processes that grew the metal burn the ligands of Ru, Rh or Ir, and none confirms the model's growth from a chloride, or of a silicide or an aluminide.", "The model also missed our pass mark on published processes for Co, Cu, Ni, Pt, W and four nitrides, with no silicide or aluminide among them. They were listed beforehand, but the model was then changed after runs on closely related cycles, and a few weren't calculated. In rev-vdW-DF2 it grew the metal in 13 of 15 that did (7 if every adsorbate crowds every other, and 4 in RPBE), though two of those were only a Cu precursor's own decomposition. The count stayed at 13 until more of nitrogen's steps were added, which made it 14, but that came after these results had been seen, so the gain is no test. It grew the metal in just 2 of 12 more that had been set aside as poorer tests. It grew a conducting nitride in 2 of 10 that did, and only from 450 °C. Of 28 that gave an oxide, another nitride or nothing, it wrongly grew the conductor in 11 (4 with that crowding), and nothing in 14. With O₂ or O₃ as the only co-reactant, all 12 processes of Co, Cu, Ni and W really gave oxides, but it gave the metal in 7. It was off by a mean 122 K (23% of the absolute temperature; +89 K with its sign) in 11 lowest reported temperatures of growth, most of all on the nitrides, against 79 K for guessing their median. In 11 temperatures of decomposition, many only bounds and none on Cu or Ni, it was off by 264 K (51%; +264 K), or 135 K (26%; +84 K) with graphite, against 66 K. Those figures count as 650 °C the 2 that didn't grow below that, and the 7 that didn't decompose (1 with graphite).", "Against the tabulated enthalpies of 26 whole reactions of 12 precursors (halides, carbonyls and RuO₄), for each molecule of precursor, the mean absolute error was 1.57 eV (47% of the mean size) in rev-vdW-DF2, 1.59 (47%) in r²SCAN+rVV10, 1.94 (57%) in optB88-vdW and 1.76 (52%) in RPBE. Every one was too far uphill in every method, so the methods' spread doesn't show this error. VASP repeated three of them in all but RPBE, and was a further 0.05 to 0.36 eV uphill (2% to 13% of the error). In rev-vdW-DF2, 93 differences between them of over 0.3 eV (5.1 on average) were 15% off, and 95% had the right sign. So rev-vdW-DF2 missed our pass mark (0.5 eV and 15%). For 3 that burn two precursors' ligands, the mean absolute error was 5.53 eV (8.9% of the mean size) in rev-vdW-DF2, 4.46 (7.1%) in r²SCAN+rVV10, 5.67 (9.1%) in optB88-vdW and 4.88 (7.8%) in RPBE. So rev-vdW-DF2 missed our pass mark (the same).", "Against 15 barriers of small molecules on Ru, Rh, Ir and NiAl, derived from measurements (three are those of functionals that match molecular beams, one of them RPBE), the mean absolute error was 0.41 eV (46% of the mean size) in rev-vdW-DF2, 0.50 (55%) in r²SCAN+rVV10, 0.35 (39%) in optB88-vdW and 0.16 (18%) in RPBE. On average rev-vdW-DF2 put the 7 from the gas 0.56 eV (77%) too low, the 5 splittings on the surface 0.29 eV (31%) too low and the 3 recombinations 0.28 eV (22%) too high. In rev-vdW-DF2, 29 differences between them of over 0.2 eV (0.87 on average) were 58% off, and 86% had the right sign. So rev-vdW-DF2 missed our pass mark (0.2 eV and 25%, with differences under 50% off and 85% right in sign). RPBE met it. Trends between faces are barely tested. No measured case had a halogen, a precursor or a large ligand, or was on Mo or a silicide.", "Against 9 binding energies of H, O and small molecules on Ru, Rh and Ir, derived from measurements, the mean absolute error was 0.33 eV (29% of the mean size) in rev-vdW-DF2, 0.49 (43%) in r²SCAN+rVV10, 0.33 (29%) in optB88-vdW and 0.29 (25%) in RPBE. In rev-vdW-DF2, all of them were too strong. RPBE's error is mostly that of NH₃ and two alkanes, which it binds too weakly or not at all. In rev-vdW-DF2, 7 differences between them of over 0.2 eV (0.61 on average) were 25% off, and 100% had the right sign. So rev-vdW-DF2 missed our pass mark (0.2 eV and 25%, with differences under 50% off and 85% right in sign). Trends between faces are barely tested. No measured case had a halogen, a precursor or a large ligand, or was on Mo or a compound."], "this_network": {"fragments": 56, "steps": {"with a saddle": 65, "with an estimated top": 2}, "layers": 11}, "how_steps_are_given": "Each functional's list is the reaction energy and the barrier (electronic, in eV), and log10 of the rate constant per second at 200, 300 and 400 °C. All are for the bare face, and count from reactants that lie apart, so crowding changes them. A rate is the constant times each reactant's coverage, and a landing's is for one site at its dose's pressure. The bonds and the prefactor are rev-vdW-DF2's, and the prefactor goes with the electronic barrier at 300 °C. The lists of fastest steps rank only scissions, chosen transfers and desorption, and not additions or most other reverse steps, which may be faster.", "cycle": {"simulation": "rev-vdW-DF2's at 450 °C", "outcome": "self-limited growth, with solid SiC favoured", "its last cycle's balance for each Ti atom, to two figures, without traces but with side reactions, which an endless supply of gas can make huge": "Ti(C6H6)2(g) + 2 SiH4(g) → TiSi2(s) + C6H6(g) + 2.4 C2H4(g) + 0.53 C2H2(g) + 1.6 H2(g)", "route": "One closed route along that cycle's net flows, for one unit of TiSi2. Others run beside it, so its net reaction needn't be the balance. On balance this route takes up no H2.", "net": {"reaction": "Ti(C6H6)2(g) + 2 SiH4(g) → TiSi2(s) + C6H6(g) + 3 C2H4(g) + H2(g)", "electronic energy, and free energy at 200, 300 and 400 °C with each gas at 1 bar, in eV": {"rev-vdW-DF2": [-1.26, -2.41, -2.71, -3.01], "r²SCAN+rVV10": [-1.23, -2.38, -2.68, -2.98], "optB88-vdW": [-0.98, -2.13, -2.44, -2.74], "RPBE": [-1.74, -2.89, -3.19, -3.49]}, "agreement": "The functionals agree on the sign at 300 °C, where they differ by up to 0.75 eV, or 27% of its mean size.", "by_other_methods": {"about": "Enthalpy at 298 K, partly from measurement. The gases and the solid's free atoms are in each method, in Gaussians, with rev-vdW-DF2's vibrations. The atoms condense by their elements' measured enthalpies of sublimation (CRC Handbook, 2000), and a compound forms from its elements in rev-vdW-DF2. It has no spin–orbit coupling, whose lowering of a heavy atom would put deposition further downhill. No rate or simulation uses it. Against the tabulated enthalpies of 12 reductions of gaseous halides and oxides by H₂, the mean absolute error was 0.46 eV (20% of the mean size) in ωB97M-V, 0.55 (23%) in ωB97M(2) and 0.35 (15%) in CCSD(T). So ωB97M-V missed our pass mark (0.5 eV and 15%). On the 26 reactions by which the slabs' methods were checked, the mean absolute error was 0.72 eV (21% of the mean size) in ωB97M-V, 0.85 (25%) in ωB97M(2) and 0.32 (9.4%) in CCSD(T). On the 3 that burn ligands, the mean absolute error was 1.68 eV (2.7% of the mean size) in ωB97M-V, 1.68 (2.7%) in ωB97M(2) and 0.32 (2.1%) in CCSD(T) (on the 1 that gave a value). No scored case had Rh or Ir.", "enthalpy_at_25_°C_eV": {"CCSD(T)": -1.36, "ωB97M-V": -2.09, "ωB97M(2)": -1.29}}}, "doses": [{"dose": "Ti(C6H6)2", "sum": "Ti(C6H6)2(g) + 2 Si* → TiSi2(s) + C6H6(g) + 2 CHCC* + 2 H2(g)", "steps": [{"step": "Ti(C6H6)2(g) → Ti(C6H6)2*", "rev-vdW-DF2": [-0.89, 0.0, 3.8, 3.7, 3.7], "r²SCAN+rVV10": [-0.98, 0.0, 3.8, 3.7, 3.7], "optB88-vdW": [-1.01, 0.0, 3.8, 3.7, 3.7], "RPBE": [0.12, 0.12, -2.5, -1.9, -1.5]}, {"step": "Ti(C6H6)2* → Ti(C6H6)* + C6H6*", "note": "Its top isn't a converged saddle, but is held where a learned potential's was.", "rev-vdW-DF2": [-2.13, 0.21, 10.3, 10.7, 10.9], "r²SCAN+rVV10": [-2.24, 0.14, 11.1, 11.3, 11.5], "optB88-vdW": [-2.12, 0.21, 10.3, 10.7, 11.0], "RPBE": [-1.99, 0.31, 9.2, 9.8, 10.2], "log10_prefactor": 12.5}, {"step": "Ti(C6H6)* → Ti(cyclo[CCHCHCHCHCH])* + H*", "rev-vdW-DF2": [0.39, 2.0, -6.8, -3.5, -1.1], "r²SCAN+rVV10": [0.36, 2.1, -7.9, -4.3, -1.8], "optB88-vdW": [0.42, 2.09, -7.8, -4.2, -1.7], "RPBE": [0.51, 2.14, -8.3, -4.7, -2.1], "bonds_at_the_saddle": "C–H 1.62 Å", "log10_prefactor": 14.1}, {"step": "Ti(cyclo[CCHCHCHCHCH])* → Ti* + cyclo[CCHCHCHCHCH]*", "rev-vdW-DF2": [0.94, -8.2, -4.5, -1.8], "r²SCAN+rVV10": [0.95, 2.14, -9.3, -5.4, -2.6], "optB88-vdW": [0.86, 1.95, -7.3, -3.7, -1.2], "RPBE": [0.76, 2.07, -8.5, -4.7, -2.0], "bonds_at_the_saddle": "Ti–C 2.40 Å", "log10_prefactor": 13.5}, {"step": "C6H6* → C6H6(g)", "rev-vdW-DF2": [0.49, 0.49, 10.6, 11.3, 11.8], "r²SCAN+rVV10": [0.51, 0.51, 10.4, 11.1, 11.6], "optB88-vdW": [0.58, 0.58, 9.6, 10.5, 11.1], "RPBE": [-0.18, 0.0, 13.0, 13.1, 13.1], "log10_prefactor": 15.6}, {"step": "cyclo[CCHCHCHCHCH]* → CHCHCHCHCHC*", "rev-vdW-DF2": [0.36, 1.13, 1.0, 2.9, 4.2], "r²SCAN+rVV10": [0.25, 1.21, 0.2, 2.2, 3.7], "optB88-vdW": [0.48, 1.26, -0.4, 1.8, 3.3], "RPBE": [0.85, 1.67, -4.7, -1.8, 0.2], "bonds_at_the_saddle": "C–C 2.15 Å", "log10_prefactor": 12.8}, {"step": "CHCHCHCHCHC* → CHCHCCHCHC* + H*", "rev-vdW-DF2": [-0.63, 0.7, 7.0, 8.1, 8.9], "r²SCAN+rVV10": [-0.63, 0.85, 5.5, 6.8, 7.8], "optB88-vdW": [-0.6, 0.71, 7.0, 8.1, 8.9], "RPBE": [-0.31, 0.79, 6.1, 7.4, 8.3], "bonds_at_the_saddle": "C–H 1.57 Å", "log10_prefactor": 14.3}, {"step": "CHCHCCHCHC* → CCHCHCCHC* + H*", "rev-vdW-DF2": [0.5, 0.89, 5.7, 7.1, 8.2], "r²SCAN+rVV10": [0.45, 0.9, 5.6, 7.1, 8.1], "optB88-vdW": [0.47, 0.9, 5.6, 7.0, 8.1], "RPBE": [0.35, 0.75, 7.2, 8.4, 9.2], "bonds_at_the_saddle": "C–H 1.59 Å", "log10_prefactor": 15.0}, {"step": "CCHCHCCHC* → CCHCHC* + CHC*", "rev-vdW-DF2": [0.37, 1.13, 1.1, 3.1, 4.5], "r²SCAN+rVV10": [0.36, 1.37, -1.5, 1.0, 2.7], "optB88-vdW": [0.41, 1.26, -0.3, 1.9, 3.5], "RPBE": [0.43, 1.43, -2.1, 0.4, 2.2], "bonds_at_the_saddle": "C–C 2.11 Å", "log10_prefactor": 13.0}, {"step": "CCHCHC* → CHCHC* + C*", "rev-vdW-DF2": [-0.46, 1.37, -1.1, 1.4, 3.2], "r²SCAN+rVV10": [-0.46, 1.48, -2.2, 0.5, 2.4], "optB88-vdW": [-0.51, 1.33, -0.6, 1.8, 3.5], "RPBE": [-0.29, 1.39, -1.3, 1.2, 3.0], "bonds_at_the_saddle": "C–C 2.14 Å", "log10_prefactor": 13.5}, {"step": "CHCHC* → CHCC* + H*", "rev-vdW-DF2": [0.44, 1.53, -1.4, 1.2, 3.0], "r²SCAN+rVV10": [0.39, 1.6, -2.2, 0.5, 2.4], "optB88-vdW": [0.44, 1.59, -2.0, 0.7, 2.6], "RPBE": [0.52, 1.63, -2.5, 0.3, 2.2], "bonds_at_the_saddle": "C–H 1.34 Å", "log10_prefactor": 14.6}, {"step": "CHC* → CH* + C*", "rev-vdW-DF2": [-0.67, 0.79, 4.9, 6.3, 7.3], "r²SCAN+rVV10": [-0.9, 0.72, 5.7, 7.0, 7.9], "optB88-vdW": [-0.71, 0.8, 4.8, 6.2, 7.2], "RPBE": [-0.62, 0.78, 5.0, 6.4, 7.4], "bonds_at_the_saddle": "C–C 1.98 Å", "log10_prefactor": 13.3}, {"step": "2 C* → C2*", "rev-vdW-DF2": [0.84, 1.72, -5.1, -1.9, 0.3], "r²SCAN+rVV10": [0.97, 1.95, -7.5, -3.9, -1.4], "optB88-vdW": [0.97, 1.79, -5.8, -2.5, -0.2], "RPBE": [0.67, 1.69, -4.8, -1.6, 0.5], "bonds_at_the_saddle": "C–C 1.94 Å", "log10_prefactor": 13.2}, {"step": "C2* + CH* → CHCC*", "rev-vdW-DF2": [-0.15, 1.34, -1.1, 1.4, 3.2], "r²SCAN+rVV10": [-0.05, 1.63, -4.2, -1.2, 1.0], "optB88-vdW": [-0.21, 1.31, -0.7, 1.7, 3.4], "RPBE": [-0.09, 1.5, -2.8, 0.0, 1.9], "bonds_at_the_saddle": "C–C 2.12 Å", "log10_prefactor": 13.2}, {"step": "2 H* → H2*", "times": "2", "note": "Its top is the highest of several saddles.", "rev-vdW-DF2": [0.77, 0.95, 3.6, 5.5, 6.8], "r²SCAN+rVV10": [0.99, 1.16, 1.5, 3.7, 5.3], "optB88-vdW": [0.72, 0.92, 4.0, 5.9, 7.1], "RPBE": [0.57, 0.84, 4.9, 6.5, 7.7], "bonds_at_the_saddle": "H–H 0.77 Å", "log10_prefactor": 13.9}, {"step": "H2* → H2(g)", "times": "2", "rev-vdW-DF2": [0.05, 0.05, 11.1, 11.0, 11.0], "r²SCAN+rVV10": [0.04, 0.04, 11.2, 11.1, 11.0], "optB88-vdW": [0.06, 0.06, 11.0, 10.9, 10.9], "RPBE": [-0.01, 0.0, 11.7, 11.5, 11.4], "log10_prefactor": 11.5}, {"step": "Ti* → Ti(s)", "reaction_energy_eV": {"rev-vdW-DF2": 0.47, "r²SCAN+rVV10": 0.6, "optB88-vdW": 0.43, "RPBE": 0.49}}, {"step": "1/2 Ti(s) + Si* → 1/2 TiSi2(s)", "times": "2", "reaction_energy_eV": {"rev-vdW-DF2": -0.81, "r²SCAN+rVV10": -0.82, "optB88-vdW": -0.71, "RPBE": -0.78}}]}, {"dose": "SiH4", "sum": "2 SiH4(g) → 4 H2(g) + 2 Si*", "steps": [{"step": "SiH4(g) → SiH4*", "times": "2", "rev-vdW-DF2": [-0.22, 0.0, 5.0, 4.8, 4.7], "r²SCAN+rVV10": [-0.21, 0.0, 4.9, 4.8, 4.7], "optB88-vdW": [-0.21, 0.0, 4.9, 4.7, 4.6], "RPBE": [0.32, 0.32, -0.7, 0.1, 0.7]}, {"step": "SiH4* → SiH3* + H*", "times": "2", "rev-vdW-DF2": [-1.15, 0.08, 12.1, 12.1, 12.1], "r²SCAN+rVV10": [-1.35, 0.06, 12.3, 12.3, 12.3], "optB88-vdW": [-1.08, 0.15, 11.4, 11.5, 11.6], "RPBE": [-1.04, 0.13, 11.5, 11.7, 11.8], "bonds_at_the_saddle": "Si–H 1.80 Å", "log10_prefactor": 12.8}, {"step": "SiH3* → SiH2* + H*", "times": "2", "rev-vdW-DF2": [-0.03, 0.55, 7.9, 8.8, 9.4], "r²SCAN+rVV10": [-0.17, 0.63, 7.0, 8.1, 8.9], "optB88-vdW": [0.05, 0.58, 7.6, 8.6, 9.2], "RPBE": [0.04, 0.59, 7.4, 8.4, 9.1], "bonds_at_the_saddle": "Si–H 2.31 Å", "log10_prefactor": 13.6}, {"step": "SiH2* → SiH* + H*", "times": "2", "rev-vdW-DF2": [-0.49, 0.2, 11.7, 12.0, 12.3], "r²SCAN+rVV10": [-0.51, 0.33, 10.4, 10.9, 11.3], "optB88-vdW": [-0.42, 0.29, 10.8, 11.3, 11.6], "RPBE": [-0.53, 0.17, 12.0, 12.3, 12.5], "bonds_at_the_saddle": "Si–H 2.15 Å", "log10_prefactor": 13.8}, {"step": "SiH* → Si* + H*", "times": "2", "rev-vdW-DF2": [0.02, 0.42, 8.8, 9.5, 10.0], "r²SCAN+rVV10": [-0.03, 0.46, 8.4, 9.2, 9.7], "optB88-vdW": [-0.03, 0.39, 9.2, 9.8, 10.2], "RPBE": [0.08, 0.49, 8.1, 8.9, 9.5], "bonds_at_the_saddle": "Si–H 2.14 Å", "log10_prefactor": 13.2}, {"step": "2 H* → H2*", "times": "4", "values": "as above"}, {"step": "H2* → H2(g)", "times": "4", "values": "as above"}]}, {"dose": "H2", "sum": "2 CHCC* + 5 H2(g) → 3 C2H4(g)", "steps": [{"step": "CHCC* → C2* + CH*", "times": "2", "rev-vdW-DF2": [0.15, 1.49, -2.3, 0.4, 2.2], "r²SCAN+rVV10": [0.05, 1.68, -4.3, -1.3, 0.8], "optB88-vdW": [0.21, 1.51, -2.5, 0.2, 2.1], "RPBE": [0.09, 1.6, -3.4, -0.6, 1.4], "bonds_at_the_saddle": "C–C 2.12 Å", "log10_prefactor": 13.5}, {"step": "H2(g) → H2*", "times": "5", "rev-vdW-DF2": [-0.05, 0.0, 5.8, 5.7, 5.7], "r²SCAN+rVV10": [-0.04, 0.0, 5.8, 5.7, 5.7], "optB88-vdW": [-0.06, 0.0, 5.8, 5.7, 5.7], "RPBE": [0.01, 0.01, 5.8, 5.7, 5.7]}, {"step": "H2* → 2 H*", "times": "5", "note": "Its top is the highest of several saddles.", "rev-vdW-DF2": [-0.77, 0.18, 8.2, 8.5, 8.7], "r²SCAN+rVV10": [-0.99, 0.16, 8.4, 8.7, 8.9], "optB88-vdW": [-0.72, 0.2, 8.0, 8.4, 8.6], "RPBE": [-0.57, 0.27, 7.2, 7.7, 8.1], "bonds_at_the_saddle": "H–H 0.77 Å", "log10_prefactor": 10.1}, {"step": "C2* + H* → CHC*", "times": "2", "rev-vdW-DF2": [-0.37, 0.89, 4.1, 5.8, 6.9], "r²SCAN+rVV10": [-0.26, 1.03, 2.7, 4.5, 5.9], "optB88-vdW": [-0.4, 0.88, 4.2, 5.8, 6.9], "RPBE": [-0.35, 0.99, 3.0, 4.9, 6.1], "bonds_at_the_saddle": "C–H 1.50 Å", "log10_prefactor": 13.6}, {"step": "CHC* + H* → C2H2*", "times": "2", "rev-vdW-DF2": [-0.1, 0.41, 8.8, 9.5, 10.0], "r²SCAN+rVV10": [-0.15, 0.45, 8.3, 9.1, 9.7], "optB88-vdW": [-0.12, 0.44, 8.4, 9.2, 9.7], "RPBE": [-0.25, 0.41, 8.7, 9.5, 10.0], "bonds_at_the_saddle": "C–H 1.56 Å", "log10_prefactor": 13.1}, {"step": "C2H2* + H* → CH2CH*", "times": "2", "rev-vdW-DF2": [-0.15, 0.59, 7.4, 8.4, 9.1], "r²SCAN+rVV10": [-0.08, 0.7, 6.2, 7.4, 8.3], "optB88-vdW": [-0.19, 0.65, 6.8, 7.9, 8.7], "RPBE": [-0.23, 0.67, 6.5, 7.7, 8.5], "bonds_at_the_saddle": "C–H 1.62 Å", "log10_prefactor": 13.6}, {"step": "CH2CH* + H* → C2H4*", "times": "2", "rev-vdW-DF2": [0.06, 0.88, 4.0, 5.6, 6.6], "r²SCAN+rVV10": [0.03, 0.93, 3.5, 5.1, 6.2], "optB88-vdW": [0.07, 0.98, 3.0, 4.7, 5.9], "RPBE": [-0.07, 0.98, 3.0, 4.7, 5.9], "bonds_at_the_saddle": "C–H 1.60 Å", "log10_prefactor": 13.3}, {"step": "CH* + H* → CH2*", "times": "2", "rev-vdW-DF2": [0.33, 1.09, 1.6, 3.6, 5.0], "r²SCAN+rVV10": [0.45, 1.29, -0.6, 1.8, 3.5], "optB88-vdW": [0.29, 1.11, 1.4, 3.4, 4.8], "RPBE": [0.23, 1.1, 1.4, 3.5, 4.9], "bonds_at_the_saddle": "C–H 1.64 Å", "log10_prefactor": 13.2}, {"step": "2 CH2* → C2H4*", "rev-vdW-DF2": [-0.01, 0.77, 4.3, 5.8, 6.8], "r²SCAN+rVV10": [0.0, 0.85, 3.4, 5.0, 6.2], "optB88-vdW": [0.05, 0.83, 3.7, 5.2, 6.3], "RPBE": [-0.1, 0.87, 3.2, 4.9, 6.0], "bonds_at_the_saddle": "C–C 2.15 Å", "log10_prefactor": 12.5}, {"step": "C2H4* → C2H4(g)", "times": "3", "rev-vdW-DF2": [1.18, 1.18, 4.8, 6.9, 8.3], "r²SCAN+rVV10": [1.41, 1.41, 2.4, 4.9, 6.6], "optB88-vdW": [1.13, 1.13, 5.4, 7.4, 8.7], "RPBE": [0.52, 0.52, 11.9, 12.7, 13.1], "log10_prefactor": 17.3}]}]}, "competing_reactions": {"fastest_steps_of_each_reactant_and_ligand": {"Ti(C6H6)2*": [{"step": "Ti(C6H6)2* → Ti(C6H6)* + C6H6*", "values": "as above"}, {"step": "Ti(C6H6)2* → Ti(C6H6)2(g)", "rev-vdW-DF2": [0.89, 0.89, 8.4, 9.8, 10.8], "r²SCAN+rVV10": [0.98, 0.98, 7.4, 9.0, 10.1], "optB88-vdW": [1.01, 1.01, 7.1, 8.7, 9.9], "RPBE": [-0.12, 0.0, 13.0, 13.1, 13.1], "log10_prefactor": 17.6}, {"step": "Ti(C6H6)2* → Ti(cyclo[CCHCHCHCHCH])(C6H6)* + H*", "rev-vdW-DF2": [-1.4, 0.46, 8.1, 8.7, 9.2], "r²SCAN+rVV10": [-1.56, 0.45, 8.1, 8.7, 9.2], "optB88-vdW": [-1.35, 0.55, 7.0, 7.8, 8.4], "RPBE": [-0.73, 1.11, 1.1, 3.0, 4.3], "bonds_at_the_saddle": "C–H 1.70 Å", "log10_prefactor": 12.7}], "SiH4*": [{"step": "SiH4* → SiH4(g)", "rev-vdW-DF2": [0.22, 0.22, 13.0, 13.1, 13.1], "r²SCAN+rVV10": [0.21, 0.21, 13.0, 13.1, 13.1], "optB88-vdW": [0.21, 0.21, 13.0, 13.1, 13.1], "RPBE": [-0.32, 0.0, 13.0, 13.1, 13.1], "log10_prefactor": 15.0}, {"step": "SiH4* → SiH3* + H*", "values": "as above"}], "H2*": [{"step": "H2* → H2(g)", "values": "as above"}, {"step": "H2* → 2 H*", "values": "as above"}], "C6H6*": [{"step": "C6H6* → C6H6(g)", "values": "as above"}, {"step": "C6H6* → cyclo[CCHCHCHCHCH]* + H*", "rev-vdW-DF2": [-0.36, 1.11, 1.9, 3.7, 5.0], "r²SCAN+rVV10": [-0.51, 1.12, 1.8, 3.6, 4.9], "optB88-vdW": [-0.28, 1.25, 0.4, 2.5, 3.9], "RPBE": [-0.01, 1.47, -1.9, 0.6, 2.3], "bonds_at_the_saddle": "C–H 1.54 Å", "log10_prefactor": 13.5}]}, "the_precursor_alone": {"about": "One dose and purge of the precursor on the clean face at 400 °C, in rev-vdW-DF2's simulation.", "gases_given_off_less_taken_up_per_nm2": {"Ti(C6H6)2(g)": -2.8, "C6H6(g)": 2.8, "H2(g)": 0.84}, "left_on_each_nm2": {"Si*": 3.8, "Ti(C6H6)*": 1.5, "Ti(cyclo[CCHCHCHCHCH])*": 1.2, "C*": 0.17, "CHCC*": 0.15}, "one_of_its_routes": "Ti(C6H6)2(g) → Ti(C6H6)* + C6H6(g)", "steps": [{"step": "Ti(C6H6)2(g) → Ti(C6H6)2*", "values": "as above"}, {"step": "Ti(C6H6)2* → Ti(C6H6)* + C6H6*", "values": "as above"}, {"step": "C6H6* → C6H6(g)", "values": "as above"}]}, "by_thermodynamics": {"about": "Each reactant's most favourable overall reaction by itself or with the film, whatever its rate, among the calculated solids and this network's gases, by rev-vdW-DF2's free energy at 300 °C.", "Ti(C6H6)2": {"reaction": "11/3 TiSi2(s) + Ti(C6H6)2(g) → 22/3 SiC(s) + 14/3 TiC(s) + 6 H2(g)", "electronic energy, and free energy at 200, 300 and 400 °C with each gas at 1 bar, in eV": {"rev-vdW-DF2": [-7.34, -10.82, -11.26, -11.71], "r²SCAN+rVV10": [-8.46, -11.94, -12.38, -12.83], "optB88-vdW": [-8.57, -12.06, -12.5, -12.94], "RPBE": [-3.39, -6.87, -7.31, -7.76]}, "agreement": "The functionals agree on the sign at 300 °C, where they differ by up to 5.19 eV, or 48% of its mean size."}, "SiH4": {"reaction": "SiH4(g) → Si(s) + 2 H2(g)", "electronic energy, and free energy at 200, 300 and 400 °C with each gas at 1 bar, in eV": {"rev-vdW-DF2": [-0.24, -0.74, -0.84, -0.94], "r²SCAN+rVV10": [-0.18, -0.69, -0.78, -0.88], "optB88-vdW": [-0.2, -0.7, -0.8, -0.9], "RPBE": [0.0, -0.51, -0.6, -0.7]}, "agreement": "The functionals agree on the sign at 300 °C, where they differ by up to 0.24 eV, or 32% of its mean size."}, "H2": "none"}, "decomposition_in_the_gas": {"method": "Single points in Gaussian bases in our DFT code, on PBE0-D3(BJ) structures, for the single steps that a search with the learned potential OrbMol-v2 found likeliest. Saddles have transition-state theory's rates, and bonds that break without one a ceiling, from rejoining at every collision. The rates are for 10 Pa of the vapour in 100 Pa of N2, and are forward ones alone, so less is lost where the products rejoin. Surfaces, chains and routes of several steps aren't counted, and can be far faster. Against 5 measured rates of silanes' and aluminium alkyls' eliminations at high pressure, the rates were off by a mean factor of 18.1 in ωB97M-V, 19.8 in PBE0-D3(BJ) and 86.0 in r²SCAN-D4. As free-energy barriers, in ωB97M-V, 8 differences between them of over 0.2 eV (0.68 on average) were 29% off, and 100% had the right sign. So ωB97M-V missed our pass mark (tenfold, with differences under 50% off and 85% right in sign). No transition metal's rate was checked, nor the slowing at low pressure. These rates aren't in the simulation.", "Ti(C6H6)2": {"fastest_at_400_°C": "Ti(C6H6)2 → Ti(C6H6) + C6H6", "doubts": ["Some of these results are doubtful; see the notes after them."], "log10 of a ceiling on the calculated channels' forward rate per second at 200, 300 and 400 °C": {"ωB97M-V": [-10.7, -5.3, -1.5], "PBE0-D3(BJ)": [-13.1, -7.3, -3.2], "r²SCAN-D4": [-14.2, -8.2, -4.0], "ωB97M(2)": [-18.5, -11.7, -7.0], "CCSD(T)": [-18.9, -12.1, -7.3]}, "notes_on_the_results": {"doubts": ["The fastest channel, Ti(C6H6)2 → Ti(C6H6) + C6H6, needs a change of spin, so its real rate may be lower by many powers of ten.", "ωB97M-V's energy of Ti(C6H6)2 → Ti(C6H6) + C6H6 is 75 kJ/mol below CCSD(T)'s 360 (both electronic), so the main value is unsure.", "The energy of Ti(C6H6)2 → Ti(C6H6) + C6H6 by ωB97M(2) lies 39 kJ/mol outside the other functionals' 286 to 318 (all electronic). Either side may be wrong."]}}, "SiH4": {"fastest_at_400_°C": "SiH4 → SiH2 + H2", "doubts": ["This molecule is one of the check's. At 837 °C and high pressure, ωB97M-V's rate for single molecules is 7.4 times too slow."], "log10 of the calculated channels' forward rate per second at 200, 300 and 400 °C": {"ωB97M-V": [-13.9, -9.4, -6.3], "PBE0-D3(BJ)": [-14.8, -10.2, -6.9], "r²SCAN-D4": [-15.2, -10.5, -7.2], "ωB97M(2)": [-14.9, -10.2, -7.0], "CCSD(T)": [-14.4, -9.8, -6.7]}}, "H2": {"fastest_at_400_°C": "H2 → 2 H", "log10 of a ceiling on the calculated channels' forward rate per second at 200, 300 and 400 °C": {"ωB97M-V": [-39.8, -31.6, -25.8], "PBE0-D3(BJ)": [-38.0, -30.1, -24.5], "r²SCAN-D4": [-39.4, -31.3, -25.6], "ωB97M(2)": [-39.8, -31.6, -25.8], "CCSD(T)": [-40.2, -31.9, -26.1]}}}}, "simulated_growth": {"about": "Simulated every 25 °C. Growth is the metal's atoms a nm² in the last cycle, and counts from 0.15. It's unlimited, as in chemical vapour deposition, if it's over 30 or if a dose of the precursor by itself still deposits over a quarter as much after 200 to 1,900 s of it, on the shared steps, which lack any traps or routes that this cycle's add. That deposit may then still be changing, by tenfold or more. What one reactant deposits otherwise is named at about that share, and etching is a net loss of the metal. Such rates assume an endless supply of gas. Self-limited growth needn't be saturated, since the cycle may clear the residues that stop a reactant by itself. A window is where growth is self-limited, the metal's share of the deposit is within 9 at.% of the film's, the precursor doesn't go on depositing with its residues, and no foreign solid is named. One is named only if it's favoured at the end of every dose (in unlimited growth, of the precursor's), among the elements and the incomplete set of compounds, nearly all binary, that were calculated. The face also has to hold over one atom a nm² of each of its foreign elements, even if only in whole ligands, so a solid may be favoured within a window too. Of several, the one that gains most for each of its atoms is named, though another may be more stable. All four functionals put every checked deposition from a halide, a carbonyl or RuO4 too far uphill, by about half of its enthalpy's mean size, so a lack of growth, or etching, may be false even where they agree.", "doubt": "Any metal from the precursor by itself grows at this compound face's rates, though it would soon cover the face, so such growth may be false. The precursor's carbon has no sink in the model's main runs, so any that stays shuts the face, and limits the growth by assumption. A lack of deposition by the precursor alone, or a window's upper end, is therefore no sign that it's stable. In the other limit, if its carbon can also become graphite with no barrier, which may be too easy, the precursor alone first goes on depositing at 400 °C in rev-vdW-DF2. Only bare C atoms and chains become graphite, so any other fragments can jam the face, and delay that by over 100 K. ", "rev-vdW-DF2": {"outcomes": {"50 to 425 °C": "no growth of TiSi2, with solid SiC favoured", "450 to 600 °C": "self-limited growth, with solid SiC favoured", "625 to 650 °C": "self-limited growth, with solid SiC favoured; the precursor by itself deposits more if its residues can form TiC"}, "°C": [100, 150, 200, 250, 300, 350, 400], "Ti in a cycle": [0, 0, 0, 0, 0, 0.03, 0.13], "Si in a cycle": [0, 0, 0, 0, 0, 0.06, 0.25], "Ti from the precursor alone, with no sink for its carbon": [0, 0, 0, 0, 0, 0.013, 0.015], "Ti from the precursor alone, if its residues can form solids, and its carbon graphite, with no barrier": [0, 0, 0, 0, 0, 0.014, 0.26], "C left in broken ligands by its first dose": [0.045, 0.071, 0.1, 0.14, 0.22, 1.0, 7.7], "at_400_°C_where_the_cycles_give_no_growth": {"left_on_each_nm2": {"Si*": 15, "C*": 3.3, "Ti(C6H6)*": 0.19, "Ti(cyclo[CCHCHCHCHCH])*": 0.14}, "most_limiting_step": "Ti(C6H6)2* → Ti(C6H6)* + C6H6*, in the dose and purge of Ti(C6H6)2. Its barrier on the bare face is 0.21 eV. Made ten times faster both ways, it raises the growth a few cycles later from 0.13 to 0.49, the most of 19 tried that pile up no residue. Over the last 20 of 200 more cycles the mean growth is 0.46 with that haste, and 0.13 without."}}, "r²SCAN+rVV10": {"outcomes": {"50 to 75 °C": "no growth of TiSi2", "100 to 400 °C": "no growth of TiSi2, with solid SiC favoured", "425 to 650 °C": "self-limited growth, with solid SiC favoured"}, "°C": [100, 150, 200, 250, 300, 350, 400], "Ti in a cycle": [0, 0, 0, 0, 0, 0, 0.093], "Si in a cycle": [0, 0, 0, 0, 0, 0.0079, 0.18], "Ti from the precursor alone, with no sink for its carbon": [0, 0, 0, 0, 0, 0, 0.022], "Ti from the precursor alone, if its residues can form solids, and its carbon graphite, with no barrier": [0, 0, 0, 0, 0, 0, 0.046], "C left in broken ligands by its first dose": [0, 0.0061, 0.01, 0.028, 0.048, 0.18, 1.8], "at_400_°C_where_the_cycles_give_no_growth": {"left_on_each_nm2": {"Si*": 15, "Ti(C6H6)*": 2.1, "CHCC*": 0.41, "Ti(cyclo[CCHCHCHCHCH])*": 0.39}, "most_limiting_step": "Ti(C6H6)* → Ti* + C6H6*, in the dose and purge of H2. Its barrier on the bare face is 2.30 eV. Made ten times faster both ways, it raises the growth a few cycles later from 0.093 to 0.33, the most of 20 tried that pile up no residue. Over the last 20 of 200 more cycles the mean growth is 0.32 with that haste, and 0.093 without. It makes a bare adatom, which real growth may not need."}}, "optB88-vdW": {"outcomes": {"50 °C": "no growth of TiSi2", "75 to 375 °C": "no growth of TiSi2, with solid SiC favoured", "400 to 500 °C": "self-limited growth, with solid SiC favoured", "525 to 650 °C": "self-limited growth, with solid SiC favoured; the precursor by itself deposits more if its residues can form TiC"}, "°C": [100, 150, 200, 250, 300, 350, 400], "Ti in a cycle": [0, 0, 0, 0, 0.011, 0.1, 0.15], "Si in a cycle": [0, 0, 0, 0, 0.023, 0.21, 0.31], "Ti from the precursor alone, with no sink for its carbon": [0, 0, 0, 0, 0, 0.021, 0], "Ti from the precursor alone, if its residues can form solids, and its carbon graphite, with no barrier": [0, 0, 0, 0, 0, 0.066, 0.96], "earlier_cycles_that_did_grow_where_the_last_doesn't,_if_ten_or_more": {"350 °C": 14}, "C left in broken ligands by its first dose": [0, 0, 0, 0.015, 0.031, 0.2, 2.0], "at_375_°C_where_the_cycles_give_no_growth": {"left_on_each_nm2": {"Si*": 15, "C*": 3.4, "Ti(C6H6)*": 0.18}, "most_limiting_step": "Ti(C6H6)2* → Ti(C6H6)* + C6H6*, in the dose and purge of Ti(C6H6)2. Its barrier on the bare face is 0.21 eV. Made ten times faster both ways, it raises the growth a few cycles later from 0.13 to 0.69, the most of 21 tried that pile up no residue. Over the last 20 of 200 more cycles the mean growth is 0.64 with that haste, and 0.13 without."}}, "RPBE": {"outcomes": {"50 to 650 °C": "no growth of TiSi2"}, "°C": [100, 150, 200, 250, 300, 350, 400], "Ti in a cycle": [0, 0, 0, 0, 0, 0, 0], "Si in a cycle": [0, 0, 0, 0, 0.017, 0, 0], "Ti from the precursor alone, with no sink for its carbon": [0, 0, 0, 0, 0, 0, 0], "Ti from the precursor alone, if its residues can form solids, and its carbon graphite, with no barrier": [0, 0, 0, 0, 0, 0, 0], "C left in broken ligands by its first dose": [0, 0, 0, 0, 0, 0, 0], "at_400_°C_where_the_cycles_give_no_growth": {"left_on_each_nm2": {"Si*": 9.8}, "most_limiting_step": "Ti(C6H6)2* → Ti(C6H6)* + C6H6*, in the dose and purge of Ti(C6H6)2. Its barrier on the bare face is 0.31 eV. Made ten times faster both ways, it raises the growth a few cycles later from 0.00097 to 0.0096, the most of 8 tried that pile up no residue. Over the last 20 of 200 more cycles the mean growth is 0.0096 with that haste, and 0.00097 without."}}, "rev-vdW-DF2, if every adsorbate crowds every other": {"50 to 100 °C": "no growth of TiSi2, with solid SiC favoured", "125 to 225 °C": "no growth of TiSi2, with solid C favoured", "250 to 375 °C": "no growth of TiSi2, with solid SiC favoured", "400 to 525 °C": "no growth of TiSi2", "550 °C": "no growth of TiSi2; the precursor by itself deposits more if its residues can form TiC", "575 to 650 °C": "no growth of TiSi2"}}, "one_simulated_cycle": {"about": "Cycle 7 of rev-vdW-DF2's simulation at 450 °C, on each nm². Only the largest amounts are given.", "doses": [{"dose": "Ti(C6H6)2", "gases_given_off_less_taken_up": {"H2(g)": 0.22, "C6H6(g)": 0.18, "Ti(C6H6)2(g)": -0.18}, "left_after_its_purge": {"Si*": 15, "C*": 3.4, "CHCC*": 0.23, "C2*": 0.12, "Ti(cyclo[CCHCHCHCHCH])*": 0.079}, "change_in_solids": {"TiSi2(s)": 0.099}}, {"dose": "SiH4", "gases_given_off_less_taken_up": {"H2(g)": 0.86, "SiH4(g)": -0.36}, "left_after_its_purge": {"Si*": 15, "C*": 3.3, "CHCC*": 0.32, "C2*": 0.23}, "change_in_solids": {"TiSi2(s)": 0.075}}, {"dose": "H2", "gases_given_off_less_taken_up": {"H2(g)": -0.79, "C2H4(g)": 0.43, "C2H2(g)": 0.096}, "left_after_its_purge": {"Si*": 15, "C*": 3.7}, "change_in_solids": {}}]}, "simulated_window_up_to_400_°C": {"rev-vdW-DF2": "none", "r²SCAN+rVV10": "none", "optB88-vdW": "none", "RPBE": "none", "agreement": "No functional has one.", "rev-vdW-DF2, if every adsorbate crowds every other": "none", "self-limited growth, without the window's other conditions": {"rev-vdW-DF2": "none", "r²SCAN+rVV10": "none", "optB88-vdW": "400 °C", "RPBE": "none"}}}